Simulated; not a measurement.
{"formula": "C13H11ClCuN3", "space_group": "Cmc2_1", "property": "point defect", "of": {"defect": "Cu vacancy"}, "method": {"name": "HSE06 supercell at one k-point, with the atoms held where r²SCAN+rVV10 left them after a search in PBEsol, and corrected for its size", "program": "VASP 6.6.1, with our DFT code for the band gap and the permittivities, and pydefect 0.10.1 for the correction"}, "notes": ["Charges from +3 to −1 were calculated, in a supercell of 116 atoms whose images lie 11.5 Å apart. There, at one mean-value k-point, away from Γ, VASP relaxed eleven defect structures with PBEsol, and then, with r²SCAN+rVV10, the best at each charge that the defect held. A relaxation stops, often at its first step in the second functional, once it is predicted to gain under 4 meV more in the first or 8 meV in the second, and that gain is counted. One that runs out of steps may have up to 50 meV left. The size correction (after Kumagai and Oba) uses a static permittivity of 3.7 to 7.7 by axis.", "The remaining notes are on the crystal's structure and ground state.", "r²SCAN binds monovalent Cu in halides too weakly against divalent Cu and the metal, by 0.3 to 0.5 eV for each Cu atom in our tests against measurement. So it makes the real CuCl, CuBr and CuI unstable, and halides with less Cu too stable.", "r²SCAN+rVV10 puts Cu's and Ag's filled d levels too high, so such a compound's gap is typically 0.6 to 1.1 eV too narrow, and can close."], "caution": "Some of these results are doubtful; see the notes after them.", "structure": {"cell": {"a": 13.833, "b": 11.519, "c": 7.121}, "sites": [["Cu", "4a", 0, 0.1105, 0.0022], ["C", "4a", 0, 0.4906, 0.2332], ["C", "8b", 0.0852, 0.3202, 0.1176], ["C", "8b", 0.0874, 0.4351, 0.196], ["C", "8b", 0.1724, 0.263, 0.0785], ["C", "8b", 0.1789, 0.4867, 0.2321], ["C", "8b", 0.2371, 0.0699, 0.6915], ["C", "8b", 0.2392, 0.1837, 0.6115], ["N", "4a", 0, 0.2661, 0.0797], ["N", "8b", 0.1537, 0.2384, 0.5751], ["H", "4a", 0, 0.4219, 0.7903], ["H", "8b", 0.0964, 0.1861, 0.5489], ["H", "8b", 0.157, 0.3093, 0.4917], ["H", "8b", 0.1699, 0.1766, 0.0172], ["H", "8b", 0.1676, 0.0297, 0.7197], ["H", "8b", 0.1805, 0.4268, 0.7925], ["Cl", "4a", 0, 0.054, 0.3749]], "relaxed_in": "r²SCAN+rVV10", "starting_structure": "a measured one from the Crystallography Open Database"}, "values": {"host_band_gap_eV": 2.47, "stable_charges": [0, -1], "transition_levels": [{"charges": "0/-1", "above_valence_band_eV": 0.92, "below_conduction_band_eV": 1.55}]}, "ground_state": {"method": "r²SCAN+rVV10", "program": "our DFT code", "energy_above_hull_meV_per_atom": 166, "magnetic_order": "none"}, "notes_on_the_results": {"notes": ["VASP then ran HSE06 on two of the defect's structures and on the perfect cell, with the atoms held. Those are the states that were stable in r²SCAN or might become so, and the hybrid hasn't tested any other charge. The valence-band top is the perfect cell's highest level, moved by r²SCAN's step from its k-point to the true top, and the gap of 2.5 eV is HSE06's by our DFT code.", "As the Fermi level rises through the gap, the defect's charge goes from 0 to −1. (0/−1) lies 0.92 eV above the valence-band top and 1.55 eV below the conduction-band bottom. No positive state was found to be stable in the gap.", "Counting from the valence-band top, the study from r²SCAN+rVV10's energies, in the same gap, has (0/−1) not settled.", "At a charge of 0, with one unpaired electron and 46% of the atoms' spin on one Cu, its nearest N (at first 1.87 Å away) moves by under 0.05 Å on average, and its nearest Cl (at first 2.10 Å away) moves about 0.05 Å inwards. At a charge of −1, its nearest N (at first 1.87 Å away) moves by under 0.05 Å on average, and its nearest Cl (at first 2.10 Å away) moves about 0.1 Å inwards.", "At a charge of 0 a carrier has a wide orbital, which in so small a cell gains up to 0.12 eV too much by exchange with itself, so it may be bound that much less.", "HSE06 often makes so wide a gap too narrow, by a few tenths of an eV or, in the widest, by over 2 eV, so levels may lie further from one edge or both than is given, and one just inside the true gap may be missed.", "The remaining notes are on the crystal's structure and ground state.", "Its volume ends 5% smaller than in the measured structure from which it began. The calculation leaves out thermal and zero-point expansion."], "on_the_method": {"known_error": "This sort of defect wasn't checked systematically, but donors' levels deeper than 0.1 eV were 0.3 eV from measured ones on average, and anion vacancies' 0.5 eV."}}, "run_times": {"this_property": ["Our DFT code, r²SCAN single point (58 atoms, 16 k-points): 22 s on 4 vCPUs (AMD EPYC).", "Our DFT code, r²SCAN single point (58 atoms, 64 k-points): 21 s on 16 vCPUs (AMD EPYC).", "Our DFT code, r²SCAN single point with band energies, 2 runs (58 atoms, 16 k-points): 21 s (bands at 23 k-points) and 37 s (bands at 47 k-points) on 16 vCPUs (AMD EPYC).", "Our DFT code, HSE06 single point with band energies (58 atoms, 36 k-points, bands at 3 k-points): 4.4 min on 32 vCPUs (Intel Xeon).", "Our DFT code, r²SCAN single point with band energies (58 atoms, 36 k-points, bands at 4 k-points): 17 s on 16 vCPUs (Intel Xeon).", "Our DFT code, r²SCAN DFPT Γ-point phonons, permittivity and Born charges with their ground state (58 atoms, 32 k-points, further k-points of its own for the field's response): 3.2 min on 16 vCPUs (Intel Xeon).", "pydefect, finite-size charge corrections, 11 runs: 2 to 3 s each on 4 vCPUs, summing to 28 s.", "Its runs, timed or not, include those on the perfect crystal, and the semilocal search for the defect's structures."]}}